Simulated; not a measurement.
{"formula": "Ba3AlSb3", "space_group": "Cmce", "property": "lattice thermal conductivity", "of": {"temperature_K": 300}, "method": {"name": "the phonons' Boltzmann equation with three-phonon, four-phonon and isotope scattering, and wave-like tunnelling between branches, on forces from r²SCAN+rVV10", "program": "The DFT code, phono3py 4.13 and FourPhonon 1.3, with our own scripts for the force constants", "known_error": "In our test of r²SCAN near 300 K on 44 crystals that are bonded in three dimensions, it lay typically 13% above single crystals' measured values and 50% above polycrystals', and one in ten was off by a factor of 2."}, "notes": ["The crystal is taken as perfectly ordered, and any mixing of its elements on one kind of site, as in a solid solution, would usually lower the conductivity, and greatly if their masses differ widely.", "The conductivity is a mean over directions, for the perfect lattice as it is at 0 K, whether or not that survives to this temperature.", "The force constants were fitted to the forces in 50 randomly displaced supercells, with Born charges found by perturbation theory with r²SCAN.", "The strongest bonds set the cubic forces' share, which says little of a loosely held atom.", "The carriers' medians are weighted by the heat that each mode carries, and that of the free path needn't be the product of the other two. These medians follow whichever modes still carry the heat, so more scattering can raise them.", "Branches are counted from the lowest at each wavevector.", "The phonons' mesh has 210 wavevectors, and a listed mode's share of the heat is that of all its equivalent wavevectors together. The modes nearest Γ also stand for the longer waves that the mesh misses, so their shares, and those of the lowest frequencies, depend on the mesh.", "Tunnelling between branches is in the conductivity, and is left out of the shares of the heat and of the medians.", "An element's sites are numbered in the order in which the structure lists them.", "Wavevectors q are in the reciprocal axes of the conventional cell.", "The values leave out spin–orbit coupling.", "The remaining notes are on the crystal's structure and ground state.", "Without spin–orbit coupling, a narrow gap in r²SCAN+rVV10 of a compound of Sb, Te, Hg or Tl can be too wide as well as too narrow.", "With spin–orbit coupling a gap in r²SCAN+rVV10 is usually too narrow, so it needn't be nearer the real one than the gap without."], "caution": "The crystal's structure or ground state is in some doubt; see the notes after the results.", "structure": {"cell": {"a": 21.16, "b": 7.212, "c": 14.128}, "sites": [["Ba", "8f", 0, 0.1845, 0.1483], ["Ba", "16g", 0.1744, 0.1941, 0.8707], ["Al", "8d", 0.415, 0, 0], ["Sb", "8f", 0, 0.2049, 0.3989], ["Sb", "16g", 0.1589, 0.1996, 0.6197]], "relaxed_in": "r²SCAN+rVV10", "starting_structure": "a calculated one from the Materials Project"}, "values": {"conductivity_W_per_m_K": 1.2, "conductivity_by_axis_W_per_m_K": {"a": 1.1, "b": 1.2, "c": 1.2}, "isotopically_pure_conductivity_W_per_m_K": 1.2, "conductivity_in_100_nm_grains_W_per_m_K": 0.86, "conductivity_by_axis_within_one_100_nm_grain_W_per_m_K": {"a": 0.75, "b": 0.92, "c": 0.91}, "frequency_below_which_heat_is_carried_in_100_nm_grains_cm-1": {"50%": 34, "90%": 77}, "percent_of_heat_by_the_lowest_three_branches_in_100_nm_grains": 46, "lattice_thermal_diffusivity_mm2_per_s": 1.1, "isochoric_heat_capacity_MJ_per_m3_K": 1.04, "heat_carriers": {"median_free_path_nm": 24, "median_speed_km_per_s": 1.6, "median_lifetime_ps": 13, "percent_of_heat_capacity_that_carries_half_the_heat": 0.88}, "frequency_below_which_heat_is_carried_cm-1": {"50%": 27, "90%": 72}, "percent_of_heat_by_frequency_cm-1": {"0 to 10": 10, "10 to 20": 24, "20 to 30": 21, "30 to 40": 17, "40 to 50": 7, "50 to 60": 5, "60 to 70": 5, "70 to 80": 5, "80 to 90": 2, "over 90": 4}, "percent_of_heat_by_branch": {"1": 24, "2": 20, "3": 13, "4": 9, "5": 4, "6": 4, "7 to 84": 26}, "modes_that_carry_the_most_heat": [{"branch": 2, "at": "q = (0, 0, 1/5)", "equivalent_wavevectors": 2, "frequency_cm-1": 8, "speed_km_per_s": 1.6, "lifetime_ps": 240, "percent_of_heat": 3.2}, {"branch": 4, "at": "q = (1/3, 1/7, 1/5)", "equivalent_wavevectors": 8, "frequency_cm-1": 31, "speed_km_per_s": 2.9, "lifetime_ps": 17, "percent_of_heat": 3.0}, {"branch": 4, "at": "q = (0, 1/7, 1/5)", "equivalent_wavevectors": 4, "frequency_cm-1": 27, "speed_km_per_s": 3.2, "lifetime_ps": 20, "percent_of_heat": 2.5}, {"branch": 2, "at": "q = (0, 1/7, 0)", "equivalent_wavevectors": 2, "frequency_cm-1": 11, "speed_km_per_s": 1.7, "lifetime_ps": 100, "percent_of_heat": 2.5}, {"branch": 1, "at": "q = (1/3, 0, 1/5)", "equivalent_wavevectors": 4, "frequency_cm-1": 12, "speed_km_per_s": 1.6, "lifetime_ps": 87, "percent_of_heat": 2.5}, {"branch": 2, "at": "q = (1/3, 0, 0)", "equivalent_wavevectors": 2, "frequency_cm-1": 9, "speed_km_per_s": 1.6, "lifetime_ps": 140, "percent_of_heat": 2.4}, {"branch": 1, "at": "q = (1/3, 1/7, 0)", "equivalent_wavevectors": 4, "frequency_cm-1": 14, "speed_km_per_s": 1.7, "lifetime_ps": 64, "percent_of_heat": 2.3}, {"branch": 3, "at": "q = (1/3, 0, 1/5)", "equivalent_wavevectors": 4, "frequency_cm-1": 23, "speed_km_per_s": 3.0, "lifetime_ps": 23, "percent_of_heat": 2.2}], "heat_capacity_weighted_anharmonic_linewidth_percent_of_frequency": 1.4, "cubic_forces_at_classical_thermal_displacements_percent_of_harmonic": 21, "four_phonon_percent_of_heat_carrying_phonons_scattering": 7, "tunnelling_percent_of_conductivity": 11}, "ground_state": {"method": "r²SCAN+rVV10", "program": "dft", "energy_above_hull_meV_per_atom": 0, "magnetic_order": "none"}, "notes_on_the_results": {"notes": ["The conductivity would be 10% higher without four-phonon scattering, and 1% lower in the relaxation-time approximation.", "Our own correction for the longest sound waves, which phono3py's mesh samples poorly, gives 13% of the conductivity.", "The grains' walls are taken to scatter every phonon. The conductivity in grains includes 0.13 W/(m K) of tunnelling, which was calculated again with the walls' scattering added to the modes' widths. The values by axis within one grain include tunnelling.", "Tunnelling isn't calculated again for the mean values without four-phonon scattering and with one isotope of each element, but is held at 0.13 W/(m K).", "By the fitted force constants, the lowest optical mode at Γ is 25 cm⁻¹, moving the atoms mostly along a, with 49% of its kinetic energy on Sb (34% on Sb2 and 15% on Sb1) and 48% on Ba (28% on Ba2 and 20% on Ba1); and the lowest mode of the waves that double the cell, at q = (0, 0, 1/2), is 16 cm⁻¹, moving the atoms mostly along a, with 51% of its kinetic energy on Ba (32% on Ba2 and 18% on Ba1) and 46% on Sb (32% on Sb2 and 15% on Sb1). Under 40 cm⁻¹ the fit can be off by tens of cm⁻¹, and can hide a weak instability. A mode can be low because its atoms are heavy, so these shares needn't show which atom is held most loosely.", "A separate calculation of its harmonic spectrum, by frozen waves, found no imaginary mode at its own wavevectors.", "The remaining notes are on the crystal's structure and ground state.", "Learned potentials relaxed some other structures of this formula and put them higher, and DFT didn't calculate them, so one may still be lower.", "The ground state's band edges weren't searched for again with spin–orbit coupling, so its gap with that may be too wide."]}, "run_times": {"this_property": ["Drawing of randomly displaced supercells: 2 s on 4 vCPUs (Intel Xeon).", "r²SCAN+rVV10 single point, 54 runs: from 16 s (84 atoms, 2 k-points) to 2.3 min (140 atoms, 2×2×2 k-mesh) on 16 vCPUs (AMD EPYC), summing to 40 min.", "r²SCAN DFPT permittivity and Born charges with their ground state (28 atoms, 45 k-points, further k-points of its own for the field's response): 14 s on one H100 GPU.", "phono3py and FourPhonon, phonon Boltzmann transport with three-phonon scattering and randomly sampled four-phonon processes, after a fit of force constants to given forces (28 atoms, 210 three-phonon q-points): 6.1 min on 16 vCPUs (AMD EPYC).", "Together these used 12 vCPU-hours and 14 s of an H100."]}}